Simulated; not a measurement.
{"material": "amorphous Zn₅₃Sn₃₉Ga₈ oxide", "family": "amorphous oxide semiconductors", "design": {"base": "Zn", "second": "Ga", "second_percent": 8, "third": "Sn", "third_percent": 39, "fourth": null, "fourth_percent": 0}, "nominal_atomic_percent": {"Ga": 3.29, "O": 58.85, "Sn": 16.05, "Zn": 21.81}, "method": "One cell of this glass, which learned potentials quenched from the melt and DFT then relaxed. One cell's values scatter about the glass's. Springs kept the hot anions from pairing. So fast a quench leaves more disorder than a real glass has, and the composition may really crystallise or unmix. VASP then calculated the cells in r²SCAN+rVV10 at one k-point, without spin. A learned potential proposes how the ions follow a strain or a field, and directions in which it slides are pinned. That can leave one cell's modulus a fifth too high. The moduli are Voigt's averages, an upper bound. Neighbours are counted within 1.32 times the cation's usual distance to its three nearest anions, and their means are over the cations. The mean bond length averages each kind of bond's median. The formation energy is from the elements' crystals and molecules, with no correction. The electrons' responses are plain r²SCAN's. The spectrum is of independent electrons on a finer mesh, with the empty bands raised by HSE06's shift. Tauc's line is fitted where α is 30,000 to 200,000 per cm, and no gap is given where it ends well below the cells' lowest transitions. The index is at 633 nm, from ε∞ in a finite field, with that spectrum's dispersion.", "check_against_measurements": {"summary": "Against measurements on dense films and bulk glasses of oxides and oxynitrides, this method's mean error, and its root-mean-square error in a change, were: density 1% low and 5% (45 cases); Young's modulus 18% low and 21% (29 cases); index 1% high and 3% (34 cases); dielectric constant κ 3% low and 37% (76 cases); Tauc gap 13% low and 23% (31 cases, and 1 with no value). Over amorphous materials of all sorts, they were 1% high and 2% for 50 bond lengths, and 1% high and 13% for 53 coordination numbers. No formation energy or thermal conductivity was compared.", "properties": {"density": {"bar": "met", "least_change_taken_as_resolved": "12%"}, "Young's modulus": {"bar": "missed, with an error in a change of 21% (23% among films), against a bar of 11% and 64% for predicting no change", "least_change_taken_as_resolved": "26%"}, "refractive index": {"bar": "missed, with an error in a change of 4.1% among films, against a bar of 3.5% and 19% for predicting no change", "least_change_taken_as_resolved": "7%"}, "dielectric constant κ": {"bar": "missed, with an error in a change of 37% (45% among films), against a bar of 15% and 90% for predicting no change", "least_change_taken_as_resolved": "57%"}, "mean bond length": {"bar": "missed, with an error in a change of 2.7% among films, against a bar of 2% and 22% for predicting no change", "least_change_taken_as_resolved": "4%"}, "mean coordination number": {"bar": "missed, with an error in a change of 13% (15% among films), against a bar of 10% and 69% for predicting no change", "least_change_taken_as_resolved": "17%"}}}, "atoms_in_the_cell": {"Ga": 4, "O": 60, "Sn": 16, "Zn": 22}, "density_g_per_cm3": 6.089, "youngs_modulus_gpa": 121.199, "mean_coordination": 5.048, "mean_bond_length_angstrom": 2.03, "formation_energy_ev_per_atom": -1.698, "bulk_modulus_gpa": 111.97, "shear_modulus_gpa": 45.923, "failures": [], "structure_from_the_learned_potential": {"cubic_cell_side_angstrom": 10.783, "positions_angstrom": {"Ga": [[0.154, 0.72, 5.377], [4.758, 1.373, 0.491], [2.564, 4.34, 4.501], [8.511, 5.939, 7.446]], "O": [[3.732, 0.56, 2.039], [5.734, 2.024, 9.623], [6.728, 6.105, 3.768], [7.413, 8.855, 3.859], [8.221, 9.708, 9.286], [0.667, 1.041, 1.331], [1.561, 0.563, 4.035], [0.962, 4.281, 8.744], [9.129, 6.876, 10.449], [4.931, 4.35, 6.915], [7.151, 9.554, 6.345], [1.055, 7.24, 6.474], [1.088, 6.386, 0.718], [4.304, 4.986, 4.01], [3.547, 2.306, 4.263], [8.858, 3.086, 3.45], [8.884, 4.707, 8.839], [0.693, 6.824, 8.996], [5.056, 8.716, 2.253], [1.76, 8.659, 3.77], [1.097, 1.8, 9.495], [10.727, 3.903, 0.586], [9.276, 7.476, 4.864], [3.191, 2.697, 0.857], [10.211, 5.797, 3.201], [1.785, 6.064, 4.282], [3.553, 4.847, 9.95], [6.627, 0.623, 3.434], [3.093, 7.176, 2.099], [3.637, 6.598, 7.566], [8.079, 5.298, 1.659], [8.558, 2.032, 10.225], [5.31, 5.941, 1.159], [2.742, 9.414, 6.639], [1.921, 4.245, 6.275], [10.325, 10.031, 6.411], [8.923, 7.693, 7.744], [6.226, 7.492, 9.644], [3.65, 0.341, 10.017], [6.737, 6.452, 7.027], [10.183, 8.256, 2.312], [0.681, 9.533, 9.343], [5.316, 9.535, 8.361], [6.659, 3.645, 4.834], [9.307, 5.039, 6.056], [4.706, 7.425, 4.953], [1.37, 3.543, 3.242], [3.423, 8.109, 9.999], [4.679, 1.096, 6.643], [4.178, 10.107, 4.373], [7.443, 2.73, 7.199], [6.364, 4.733, 9.866], [1.8, 9.471, 1.098], [5.996, 10.591, 0.481], [5.78, 2.798, 1.704], [1.573, 1.135, 6.639], [10.157, 2.278, 6.055], [7.445, 7.935, 1.482], [8.598, 10.737, 1.54], [9.614, 0.076, 4.091]], "Sn": [[3.105, 0.504, 5.575], [1.835, 5.774, 7.63], [1.04, 7.047, 2.641], [8.565, 3.28, 5.53], [10.492, 5.443, 10.129], [7.416, 3.189, 9.14], [4.883, 6.724, 2.954], [1.713, 0.147, 10.429], [5.664, 5.565, 5.523], [8.847, 9.336, 5.285], [8.557, 7.038, 2.972], [2.222, 1.891, 2.571], [7.195, 6.357, 0.186], [6.842, 9.79, 2.174], [7.08, 8.56, 8.106], [3.193, 9.461, 2.636]], "Zn": [[4.902, 0.664, 8.463], [3.412, 6.439, 0.259], [10.366, 2.149, 10.704], [9.708, 8.483, 9.437], [4.868, 4.078, 0.511], [3.702, 8.471, 8.049], [10.467, 10.162, 2.251], [10.359, 4.029, 2.495], [0.921, 2.797, 7.353], [5.036, 9.094, 10.376], [2.661, 7.781, 5.32], [5.731, 9.197, 5.054], [4.911, 5.418, 8.561], [5.607, 2.672, 6.341], [1.505, 8.014, 10.422], [0.903, 9.074, 7.343], [7.06, 4.041, 2.757], [10.713, 6.177, 5.211], [8.422, 1.275, 3.011], [2.154, 3.433, 10.149], [5.188, 1.842, 3.369], [7.841, 0.289, 10.493]]}}, "structure_relaxed_by_dft": {"cubic_cell_side_angstrom": 10.767, "positions_angstrom": {"Ga": [[0.159, 0.718, 5.373], [4.757, 1.376, 0.493], [2.579, 4.307, 4.503], [8.509, 5.945, 7.426]], "O": [[3.718, 0.562, 2.036], [5.729, 2.02, 9.6], [6.729, 6.112, 3.771], [7.408, 8.845, 3.859], [8.192, 9.695, 9.276], [0.652, 1.045, 1.331], [1.57, 0.551, 4.024], [0.942, 4.282, 8.729], [9.108, 6.869, 10.428], [4.962, 4.349, 6.915], [7.141, 9.558, 6.342], [1.063, 7.215, 6.471], [1.099, 6.363, 0.716], [4.313, 4.982, 3.998], [3.535, 2.326, 4.262], [8.852, 3.075, 3.439], [8.865, 4.706, 8.823], [0.692, 6.825, 8.982], [5.049, 8.709, 2.239], [1.75, 8.642, 3.767], [1.078, 1.804, 9.476], [10.735, 3.896, 0.579], [9.275, 7.46, 4.864], [3.175, 2.708, 0.867], [10.195, 5.779, 3.195], [1.795, 6.04, 4.275], [3.533, 4.839, 9.919], [6.621, 0.626, 3.421], [3.09, 7.173, 2.103], [3.649, 6.594, 7.546], [8.069, 5.271, 1.65], [8.526, 2.047, 10.224], [5.296, 5.928, 1.154], [2.731, 9.406, 6.623], [1.944, 4.229, 6.282], [10.308, 10.021, 6.422], [8.921, 7.703, 7.718], [6.207, 7.471, 9.628], [3.639, 0.354, 9.997], [6.726, 6.466, 7.023], [10.168, 8.229, 2.293], [0.672, 9.53, 9.326], [5.304, 9.521, 8.357], [6.647, 3.628, 4.814], [9.287, 5.03, 6.029], [4.697, 7.422, 4.945], [1.353, 3.53, 3.244], [3.408, 8.096, 9.991], [4.682, 1.085, 6.621], [4.175, 10.095, 4.359], [7.442, 2.702, 7.182], [6.355, 4.723, 9.865], [1.792, 9.472, 1.095], [5.981, 10.575, 0.484], [5.764, 2.778, 1.691], [1.579, 1.141, 6.635], [10.151, 2.285, 6.041], [7.426, 7.908, 1.491], [8.589, 10.717, 1.526], [9.607, 0.065, 4.082]], "Sn": [[3.101, 0.495, 5.571], [1.852, 5.761, 7.633], [1.04, 7.025, 2.641], [8.55, 3.266, 5.516], [10.473, 5.441, 10.114], [7.398, 3.189, 9.113], [4.884, 6.72, 2.947], [1.703, 0.158, 10.406], [5.658, 5.571, 5.514], [8.839, 9.316, 5.291], [8.548, 7.022, 2.976], [2.209, 1.89, 2.565], [7.183, 6.342, 0.189], [6.84, 9.773, 2.168], [7.062, 8.545, 8.091], [3.184, 9.448, 2.634]], "Zn": [[4.887, 0.665, 8.448], [3.39, 6.42, 0.263], [10.329, 2.138, 10.709], [9.695, 8.487, 9.422], [4.841, 4.072, 0.511], [3.686, 8.471, 8.039], [10.455, 10.137, 2.236], [10.342, 4.015, 2.483], [0.908, 2.793, 7.356], [5.028, 9.07, 10.372], [2.661, 7.756, 5.314], [5.729, 9.198, 5.051], [4.927, 5.433, 8.559], [5.603, 2.662, 6.315], [1.49, 8.014, 10.414], [0.895, 9.038, 7.333], [7.055, 4.008, 2.742], [10.713, 6.149, 5.204], [8.422, 1.269, 2.998], [2.124, 3.434, 10.147], [5.175, 1.833, 3.377], [7.801, 0.303, 10.464]]}}, "run_times": ["melt and quench on the learned potential PET-MAD-S 1.6, 6 runs (97 to 102 atoms): 5,207 to 7,100 s each on 4 vCPUs (Intel Xeon).", "r²SCAN+rVV10 relaxation in VASP, 6 runs (97 to 102 atoms): 607 to 1,470 s each on 16 vCPUs (AMD EPYC, Intel Xeon).", "r²SCAN response to a field in VASP, 4 runs (100 to 102 atoms): 1,426 to 1,924 s each on 16 vCPUs (Intel Xeon).", "r²SCAN+rVV10 force constants in VASP, 4 runs (100 to 102 atoms): 1,439 to 2,454 s each on 16 vCPUs (AMD EPYC, Intel Xeon).", "r²SCAN+rVV10 elastic constants in VASP, 6 runs (97 to 102 atoms): 2,375 to 3,921 s each on 16 vCPUs (AMD EPYC, Intel Xeon).", "HSE06 levels in VASP, 4 runs (100 to 102 atoms): 229 to 391 s each on 16 vCPUs (AMD EPYC, Intel Xeon).", "r²SCAN optical spectrum in VASP, 4 runs (100 to 102 atoms): 1,326 to 2,081 s each on 16 vCPUs (Intel Xeon).", "r²SCAN response to a field in VASP (again, by damped steps, as the Born charges had missed their sum rule) (102 atoms): 2,750 s on 16 vCPUs (Intel Xeon)."]}